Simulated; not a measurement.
{"what": "The passage of one Ir atom through monolayer h-BN with a single N vacancy.", "series": ["Metals through monolayer h-BN with a single N vacancy (the metal changes)", "Ir through openings in monolayer h-BN (the opening changes)"], "method": "Plane-wave PAW DFT in our DFT code, with a smooth cutoff about 570 eV, Gaussian smearing of 0.01 eV, a dipole correction and a search for lower electronic states at each minimum and top. Structures, and every value that names no other method, are from r²SCAN+rVV10 on Γ alone, at its own lattice constant. The values of HSE06+rVV10, rev-vdW-DF2, RPBE are single points at those structures, and not their own minima or saddles. HSE06's rVV10 has our DFT code's own fitted damping. RPBE has no dispersion. The periodic cell is neutral, with one guest, and the sheet free-standing, with no substrate, metal film or field. Energies are static, with no zero-point or thermal terms, and with collinear spin and no spin–orbit coupling.", "search": "The learned potential PET-MAD-S 1.6 proposed the structures: it dropped the atom on up to ten spots of each face (or of one, where they're alike) and put it at 16 random places in the sheet, all within 2.3 Å of the defect's middle, and relaxed 15 ways through, of which 1 had its minima relaxed in DFT. The minima and tops given here were then relaxed in r²SCAN+rVV10, with every atom free and the cell fixed, the tops by a climbing elastic band. The atom was also dropped into the widest channel in r²SCAN+rVV10 itself. The path is the lowest over all those hops, which may be joined through copies by symmetry. Hops that looked far lower than the highest weren't climbed. No path was tried on which the atom stays behind in place of one of the sheet's, so a lower route may exist.", "lab_check": "The barriers are unchecked, as we found no measured one for a metal's passage through a known opening. Against related measurements, mostly on supported sheets or bulk crystals, r²SCAN+rVV10 missed two of our marks. Taking a top under the free atom's energy plus 0.3 eV as passable, it gave 4 of 5 reported outcomes (3 of them inferred with DFT's help), but not the only one that was blocked, Au at bilayer silica. For K on graphene it gave a binding 46% (0.46 eV) stronger, and a height just over 7% lower, than those on graphite, against marks of 25% and 7%. It met our marks on 6 bond lengths in graphene's holes (1.2% off on average; 4 are EXAFS fits of N-doped carbon powders) and on adatoms' sites and magnetism (5 of 6 right, but not Co's site).", "known_errors": "The search can miss a lower path or minimum. A second one, with other random starts and twice the effort, moved 5 of 58 random cases' barriers by over 0.1 eV: one down by 0.4 eV (53%), and four up by 8 to 14%. Another learned potential led DFT to a barrier over 0.1 eV lower in 2 of 27 (by 4 to 5%), and to such a deeper minimum in 1 of 28 (by 7% of its binding). Cells about twice as large moved 10 barriers by 0.05 eV on average (1.5% of their mean, but 45% of the smallest), and their binding energies by up to 7%, though the cases that depend most on the k-mesh weren't among them. In 4 cases VASP, on the same structures, differed by up to 0.02 eV in the barrier (at most 8%) and up to 0.13 eV in the binding energy (29% of that one).", "definitions": "A minimum counts if the guest has pulled none of the sheet's atoms from its place and lies within 3.1 Å of the defect's axis, or else only where no other was found. A landing is the lowest such one that an atom dropped from that side relaxed into, which can lie within the sheet, or at which the proposed paths stopped at over 0.5 Å from the middle on that side, if the way from there has the same top. A barrier is the path's top over that landing, so it leaves out the energy to get away again afterwards. The binding energy is the free atom's and the empty sheet's, less that of the deepest minimum that counts, which needn't lie on the path. A height is over the sheet's middle plane, as that lies about the atom. The solid metal is fcc Ir.", "empty_sheet": {"cell": "B36N35", "unstrained_lattice_constant_A": 2.499, "faces_are_alike": false, "widest_straight_channel_radius_to_the_nuclei_A": 1.39, "buckling_A": 0.49, "cell_moment_muB": {"r²SCAN+rVV10": 1.0, "HSE06+rVV10": 1.0, "rev-vdW-DF2": 1.0, "RPBE": 1.0}, "highest_filled_and_lowest_empty_level_from_the_upper_vacuum_eV": {"r²SCAN+rVV10": [-3.67, -2.22], "HSE06+rVV10": [-3.92, -2.13]}, "about": "This is the lowest form that was found from starts near the plain cut. One whose atoms have hopped to other sites could be lower.", "largest_move_as_the_opening_relaxed_A": 0.35}, "free_atom_moment_muB": {"r²SCAN+rVV10": 3.0, "HSE06+rVV10": 3.0, "rev-vdW-DF2": 3.0, "RPBE": 3.0}, "outcome": "In r²SCAN+rVV10 the opening holds the atom 7.8 eV more tightly than the perfect sheet does, so getting away costs more than passing.", "energies": {"barrier_from_above_eV": {"r²SCAN+rVV10": 4.12, "HSE06+rVV10": 4.26, "rev-vdW-DF2": 4.05, "RPBE": 4.24}, "barrier_from_below_eV": {"r²SCAN+rVV10": 4.12, "HSE06+rVV10": 4.26, "rev-vdW-DF2": 4.05, "RPBE": 4.24}, "binding_energy_eV": {"r²SCAN+rVV10": 8.84, "HSE06+rVV10": 8.71, "rev-vdW-DF2": 8.92, "RPBE": 7.93}, "top_over_the_free_atom_eV": {"r²SCAN+rVV10": -4.71, "HSE06+rVV10": -4.45, "rev-vdW-DF2": -4.87, "RPBE": -3.69}, "deepest_minimum_over_the_solid_metal_eV": {"r²SCAN+rVV10": -1.25}, "top_over_the_solid_metal_eV": {"r²SCAN+rVV10": 2.87}, "deepest_minimum_over_an_adatom_on_the_perfect_sheet_eV": {"r²SCAN+rVV10": -7.77, "HSE06+rVV10": -7.81, "rev-vdW-DF2": -7.93, "RPBE": -7.7}, "top_over_an_adatom_on_the_perfect_sheet_eV": {"r²SCAN+rVV10": -3.65, "HSE06+rVV10": -3.55, "rev-vdW-DF2": -3.88, "RPBE": -3.46}}, "agreement": {"barrier_from_above": "The 4 functionals span 0.21 eV (5% of r²SCAN+rVV10's value), and agree on the sign.", "binding_energy": "The 4 functionals span 0.99 eV (11% of r²SCAN+rVV10's value), and agree on the sign.", "top_over_the_free_atom": "The 4 functionals span 1.18 eV (25% of r²SCAN+rVV10's value), and agree on the sign."}, "rates": {"about": "log₁₀ of the passages a second of an atom at the upper landing, by Arrhenius's law with an assumed, and not calculated, attempt frequency of 10¹³ per second. It leaves out getting away on the far side, and the atom's leaving by easier ways.", "at_100_C": {"r²SCAN+rVV10": -42.6, "HSE06+rVV10": -44.5, "rev-vdW-DF2": -41.7, "RPBE": -44.3, "spread_in_decades": 2.8}, "at_400_C": {"r²SCAN+rVV10": -17.8, "HSE06+rVV10": -18.9, "rev-vdW-DF2": -17.3, "RPBE": -18.7, "spread_in_decades": 1.6}}, "landing_from_above": {"height_A": 1.45, "nearest_neighbours_A": {"B": [1.96, 1.96, 1.96]}, "guest_hirshfeld_moment_muB": 0.0, "guest_bader_charge_e": -1.16, "largest_move_of_a_sheet_atom_A": 1.03, "cell_moment_muB": {"r²SCAN+rVV10": 0.0, "HSE06+rVV10": 0.0, "rev-vdW-DF2": 0.0, "RPBE": 0.0}, "highest_filled_and_lowest_empty_level_from_the_upper_vacuum_eV": {"r²SCAN+rVV10": [-5.42, -2.32], "HSE06+rVV10": [-6.07, -2.2]}}, "landing_from_below": {"height_A": -1.45, "nearest_neighbours_A": {"B": [1.96, 1.96, 1.96]}, "guest_hirshfeld_moment_muB": 0.0, "guest_bader_charge_e": -1.16, "largest_move_of_a_sheet_atom_A": 0.85, "cell_moment_muB": {"r²SCAN+rVV10": 0.0, "HSE06+rVV10": 0.0, "rev-vdW-DF2": 0.0, "RPBE": 0.0}, "highest_filled_and_lowest_empty_level_from_the_upper_vacuum_eV": {"r²SCAN+rVV10": [-5.71, -2.62], "HSE06+rVV10": [-6.39, -2.52]}}, "top_of_the_path": {"height_A": -0.23, "nearest_neighbours_A": {"B": [1.83, 1.83, 1.84]}, "guest_hirshfeld_moment_muB": 0.0, "guest_bader_charge_e": -1.64, "largest_move_of_a_sheet_atom_A": 1.16, "cell_moment_muB": {"r²SCAN+rVV10": 0.0, "HSE06+rVV10": 0.0, "rev-vdW-DF2": 0.0, "RPBE": 0.0}, "highest_filled_and_lowest_empty_level_from_the_upper_vacuum_eV": {"r²SCAN+rVV10": [-4.72, -2.02], "HSE06+rVV10": [-5.15, -1.84]}, "energy_of_bending_the_sheet_alone_eV": 4.23}, "path": {"about": "From above to below, in r²SCAN+rVV10. Energies count from the landing from above, and the images' include the smearing's entropy.", "steps": [{"minimum_eV": 0.0, "height_A": 1.45, "nearest_neighbours_A": {"B": [1.96, 1.96, 1.96]}}, {"hop": "climbed", "top_eV": 4.12, "images_height_A": [1.45, 1.38, 1.15, -0.23, -1.3, -1.45], "images_eV": [0.0, 0.37, 1.4, 4.12, 0.37, 0.0], "images_cell_moment_muB": [0, 0, 0, 0, 0, 0]}, {"minimum_eV": 0.0, "height_A": -1.45, "nearest_neighbours_A": {"B": [1.96, 1.96, 1.96]}}], "crosses_this_far_from_the_axis_A": 0.0}, "structures": {"about": "Cartesian positions in Å, from r²SCAN+rVV10, of the guest and of 24 of the sheet's atoms about its way.", "cell": [[14.996, 0.0, 0.0], [-7.498, 12.987, 0.0], [0.0, 0.0, 14.0]], "empty": ["B -1.09 0.70 0.12", "B -2.47 2.87 -0.01", "N -1.21 2.15 -0.03", "B 1.24 -3.60 -0.13", "B 0.00 -1.43 -0.35", "N 1.23 -2.14 -0.17", "B 1.09 0.70 0.12", "N 2.39 0.00 0.14", "B 0.00 2.91 -0.05", "N 1.21 2.15 -0.03", "N 0.00 4.34 -0.08", "B 2.47 -1.44 0.01", "N 3.73 -2.16 0.04", "B 3.68 0.71 0.12", "B 2.47 2.87 -0.01", "N 3.72 2.15 0.07", "N -3.73 -2.16 0.03", "B -3.68 0.71 0.12", "N -2.39 0.00 0.14", "N -3.72 2.15 0.07", "B -1.24 -3.60 -0.13", "N 0.00 -4.33 -0.15", "B -2.47 -1.44 0.00", "N -1.23 -2.14 -0.17"], "landing_from_above": ["Ir -0.01 -0.01 1.83", "B -1.37 0.79 0.67", "B -2.51 2.90 0.08", "N -1.27 2.19 0.31", "B 1.26 -3.62 0.08", "B 0.00 -1.58 0.67", "N 1.26 -2.19 0.31", "B 1.37 0.79 0.69", "N 2.53 0.00 0.33", "B 0.00 2.89 0.25", "N 1.27 2.19 0.33", "N 0.00 4.33 0.04", "B 2.51 -1.45 0.25", "N 3.75 -2.16 0.03", "B 3.76 0.72 0.09", "B 2.51 2.90 0.10", "N 3.75 2.17 0.04", "N -3.75 -2.16 0.00", "B -3.76 0.72 0.06", "N -2.53 0.00 0.30", "N -3.75 2.17 0.02", "B -1.26 -3.62 0.06", "N 0.00 -4.33 0.02", "B -2.51 -1.45 0.22", "N -1.26 -2.19 0.30"], "landing_from_below": ["Ir 0.00 0.00 -1.83", "B -1.37 0.79 -0.68", "B -2.51 2.90 -0.09", "N -1.27 2.19 -0.32", "B 1.26 -3.62 -0.08", "B 0.00 -1.58 -0.68", "N 1.26 -2.19 -0.31", "B 1.37 0.79 -0.68", "N 2.53 0.00 -0.31", "B 0.00 2.89 -0.24", "N 1.27 2.19 -0.31", "N 0.00 4.33 -0.03", "B 2.51 -1.45 -0.23", "N 3.75 -2.16 -0.02", "B 3.76 0.72 -0.08", "B 2.51 2.90 -0.08", "N 3.75 2.17 -0.02", "N -3.75 -2.16 -0.02", "B -3.76 0.72 -0.08", "N -2.53 0.00 -0.31", "N -3.75 2.17 -0.03", "B -1.26 -3.62 -0.08", "N 0.00 -4.33 -0.03", "B -2.51 -1.45 -0.23", "N -1.26 -2.19 -0.31"], "top_of_the_path": ["Ir 0.00 0.00 -0.84", "B -1.59 0.92 -0.90", "B -2.55 2.96 -0.21", "N -1.34 2.31 -0.64", "B 1.29 -3.69 -0.20", "B 0.00 -1.83 -0.90", "N 1.33 -2.32 -0.63", "B 1.59 0.92 -0.90", "N 2.67 0.01 -0.63", "B 0.00 2.95 -0.50", "N 1.34 2.31 -0.64", "N 0.00 4.34 -0.12", "B 2.55 -1.47 -0.49", "N 3.76 -2.17 -0.12", "B 3.84 0.73 -0.20", "B 2.55 2.96 -0.20", "N 3.78 2.18 -0.08", "N -3.76 -2.17 -0.12", "B -3.84 0.73 -0.21", "N -2.67 0.01 -0.64", "N -3.78 2.18 -0.08", "B -1.29 -3.69 -0.20", "N 0.00 -4.36 -0.08", "B -2.55 -1.47 -0.50", "N -1.33 -2.32 -0.63"]}, "run_times": ["relaxation with r²SCAN+rVV10 in our DFT code (2 atoms): 4 s on 8 vCPUs (AMD EPYC).", "starting structures, relaxed by the learned potential PET-MAD-S 1.6 (71 atoms): 65 s on 4 vCPUs (AMD EPYC).", "r²SCAN+rVV10 relaxations in our DFT code, with searches for lower electronic states, 19 runs (71 to 72 atoms): 63 to 223 s each on 16 vCPUs (AMD EPYC, Intel Xeon).", "a search for resting places and paths, by the learned potential PET-MAD-S 1.6 (72 atoms): 561 s on 8 vCPUs (AMD EPYC).", "r²SCAN+rVV10 climbing elastic band in our DFT code, with a search for lower electronic states at its top (72 atoms): 186 s on 16 vCPUs (AMD EPYC).", "single points in our DFT code, with searches for lower electronic states, by r²SCAN+rVV10, rev-vdW-DF2, RPBE, 5 runs (1 to 72 atoms): 81 to 139 s each on 16 vCPUs (AMD EPYC, Intel Xeon).", "HSE06+rVV10 single point in our DFT code, started from r²SCAN+rVV10's, with searches for lower electronic states, 5 runs (1 to 72 atoms): 18 to 32 s each on one H200.", "single points in our DFT code, with searches for lower electronic states, by r²SCAN+rVV10 (71 atoms): 81 s on 16 vCPUs (AMD EPYC).", "r²SCAN+rVV10 relaxation of the solid metal in our DFT code (1 atoms): 9 s on 8 vCPUs (AMD EPYC)."]}